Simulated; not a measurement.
{"formula": "Ni2IrZn8", "space_group": "C2/m", "property": "relaxed structure and formation energy", "method": {"name": "r²SCAN", "program": "dft", "known_error": "On alloys and other crystals with few anions or none in our tests, it missed measured formation enthalpies by 0.05 eV per atom and volumes by 1.5% on average. Its competing phases and elements may have used any of our builds. Put on one zero, their energies agreed within 0.13 meV per atom in nine of ten, but about one magnetic run in fifty ended in another state."}, "notes": ["A learned potential took the relaxation's first steps, and DFT finished it. No distortion of lower symmetry was looked for, except any that an order of spins or orbitals brings, so the crystal may be unstable against one.", "The values with spin–orbit coupling rest on a further run, with no atom moved. All the others leave it out.", "The hull is built from a list of measured and predicted phases of these elements, in the same method. Most of those were relaxed by a learned potential and then loosely by DFT, which in a few left the potential's cell as it was.", "In our tests the cohesive energies of 22 transition metals missed by 0.4 eV per atom on average, and a compound carries its elements' errors in proportion.", "The states at the Fermi level are averaged over about 0.1 eV.", "A label such as Zn1 counts that element's sites, in the structure's order.", "The formation energy is relative to ferromagnetic fcc Ni, fcc Ir and hcp Zn.", "Our list of phases has no other structure of this formula, so none was compared."], "values": {"formation_energy_eV_per_atom": -0.204, "energy_above_hull_meV_per_atom": 32, "cohesive_energy_eV_per_atom": 2.77, "band_gap_eV": 0.0, "states_at_fermi_level_per_eV_per_atom": 0.27, "unenhanced_sommerfeld_coefficient_mJ_per_K2_per_mol_of_atoms": 0.64, "density_g_per_cm3": 9.7, "volume_Å3_per_atom": 12.96, "magnetic_order": "none", "formation_energy_with_spin_orbit_eV_per_atom": -0.2, "band_gap_with_spin_orbit_eV": 0.0, "states_at_fermi_level_with_spin_orbit_per_eV_per_atom": 0.27, "dimensions_of_bonding": 3, "is_polar": false, "nearest_neighbours_Å": {"Ni–Zn": 2.48, "Zn–Zn": 2.56, "Ir–Zn": 2.64}, "neighbours": {"Ni": "10 Zn at 2.48 to 2.67 Å and 2 Ni at 2.84 Å [cuboctahedron]", "Ir": "12 Zn at 2.64 to 2.71 Å [cuboctahedron]", "Zn1": "3 Ni (2 at 2.48 and 1 at 2.53 Å), 8 Zn at 2.56 to 3.02 Å and 1 Ir at 2.64 Å", "Zn2": "3 Ni (1 at 2.53 and 2 at 2.67 Å), 8 Zn at 2.56 to 2.76 Å and 1 Ir at 2.66 Å [cuboctahedron]", "Zn3": "3 Ni (2 at 2.49 and 1 at 2.56 Å), 7 Zn at 2.62 to 2.76 Å and 2 Ir at 2.65 Å [cuboctahedron]", "Zn4": "9 Zn at 2.57 to 2.82 Å, 1 Ni at 2.64 Å and 2 Ir at 2.71 Å [cuboctahedron]"}, "shortest_distances_of_other_pairs_Å": {"Ni–Ir": 3.48, "Ir–Ir": 3.78}, "lowest_mixture_of_other_formulas": [{"formula": "Ni16Zn53", "space_group": "Cmce", "share_of_atoms": 0.636, "formation_energy_eV_per_atom": -0.201, "structure_is_from": "the Materials Project"}, {"formula": "Ir4Zn9", "space_group": "I4/mmm", "share_of_atoms": 0.295, "formation_energy_eV_per_atom": -0.305, "structure_is_from": "our own calculations"}, {"formula": "NiZn", "space_group": "P4/mmm", "share_of_atoms": 0.069, "formation_energy_eV_per_atom": -0.254, "structure_is_from": "the Materials Project"}], "energy_above_that_mixture_meV_per_atom": 32}, "structure": {"cell": {"a": 13.242, "b": 3.785, "c": 6.1, "beta": 111.1}, "sites": [["Ni", "4i", 0.273, 0, 0.351], ["Ir", "2a", 0, 0, 0], ["Zn", "4i", 0.1058, 0, 0.4586], ["Zn", "4i", 0.1813, 0, 0.9077], ["Zn", "4i", 0.3558, 0, 0.8006], ["Zn", "4i", 0.4555, 0, 0.2691]], "relaxed_in": "r²SCAN", "before_relaxation": {"source": "a calculated one from the Alexandria database", "space_group": "C2/m", "cell": {"a": 13.383, "b": 3.861, "c": 6.247, "beta": 112.12}, "sites": [["Ni", "4i", 0.2742, 0, 0.3475], ["Ir", "2a", 0, 0, 0], ["Zn", "4i", 0.1072, 0, 0.4561], ["Zn", "4i", 0.1799, 0, 0.9067], ["Zn", "4i", 0.3554, 0, 0.7996], ["Zn", "4i", 0.457, 0, 0.2689]]}}, "notes_on_the_results": {"notes": ["No lower state came from starting with parallel or opposed spins."]}, "run_times": {"relaxation_and_ground_state": ["The learned potential PET-OMat, first guess at the structure, which DFT may not use (11 atoms): 10 s on 4 vCPUs (AMD EPYC).", "r²SCAN single point, 6 runs (11 atoms): from 11 s (288 k-points, light settings) to 16 s (64 k-points, spin-polarised) on 4 vCPUs (AMD EPYC), summing to 80 s.", "r²SCAN single point, 9 runs: from 9 s (11 atoms, 243 k-points, spin-polarised, light settings) to 36 s (22 atoms, 144 k-points, spin-polarised, light settings) on 16 vCPUs (AMD EPYC), summing to 2.7 min.", "r²SCAN relaxation, 2 runs (11 atoms): 14 s (288 k-points, 7 steps) and 22 s (648 k-points, 5 steps) on 16 vCPUs (AMD EPYC).", "r²SCAN single point with band energies (11 atoms, 360 k-points, bands at 414 k-points): 18 s on 16 vCPUs (AMD EPYC).", "r²SCAN single point with density of states (11 atoms, 135 k-points, 1,080-point k-mesh for the density of states): 16 s on 16 vCPUs (AMD EPYC).", "r²SCAN+SOC single point with density of states (11 atoms, 135 k-points, 1,080-point k-mesh for the density of states): 43 s on 16 vCPUs (AMD EPYC).", "Together these used 80 vCPU-minutes."]}}